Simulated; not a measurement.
{"material": "amorphous Si₅₁B₂₇Na₂₂ oxide", "nominal_atomic_percent": {"B": 10.65, "Na": 8.68, "O": 60.55, "Si": 20.12}, "how_its_cells_were_made": "The learned potential PET-MAD-S 1.6 cooled 6 melts of about 100 atoms (starting temperature 3900 to 4500 K) at 110 to 120 K/ps, with its pressure corrected to DFT's, to 45% of their starting temperature, and then to 300 K in a few ps. VASP, in r²SCAN+rVV10 without spin, then relaxed each glass's atoms and volume at 0 K. Springs kept the hot anions from pairing. So fast a quench leaves more disorder than a real glass has, and the composition may really crystallise or unmix.", "cell": "Number 4 of 6. One cell's values scatter about the glass's.", "atoms_in_the_cell": {"B": 11, "Na": 9, "O": 61, "Si": 20}, "structure": {"method": "A learned potential's quench, last relaxed in r²SCAN+rVV10 by our DFT code.", "cubic_cell_side_angstrom": 11.356, "positions_angstrom": {"B": [[6.57, 1.03, 0.94], [2.68, 0.19, 7.89], [5.86, 9.57, 6.72], [2.05, 8.54, 11.22], [9.36, 7.15, 2.5], [10.52, 5.32, 9.48], [10.2, 9.97, 10.71], [8.09, 5.83, 2.88], [2.4, 5.53, 2.97], [6.49, 5.94, 8.04], [3.33, 4.85, 0.76]], "Na": [[10.78, 4.25, 3.93], [1.52, 2.72, 8.61], [7.63, 2.77, 3.47], [8.22, 0.22, 8.11], [1.39, 0.26, 11.34], [5.17, 5.02, 3.96], [11.14, 0.74, 6.81], [3.99, 9.5, 9.63], [11.32, 5.67, 0.99]], "O": [[7.24, 4.91, 3.11], [6.94, 4.22, 11.09], [1.08, 7.99, 0.75], [6.61, 0.21, 11.19], [7.55, 2.15, 6.81], [2.24, 9.99, 5.02], [8.04, 7.27, 2.85], [8.58, 8.45, 8.35], [10.0, 10.52, 7.6], [5.24, 1.38, 7.27], [4.32, 4.16, 0.09], [10.71, 9.14, 9.78], [3.62, 3.26, 8.11], [1.16, 5.2, 2.86], [9.21, 4.18, 6.44], [7.93, 3.95, 8.73], [2.93, 10.16, 7.64], [9.67, 6.71, 5.79], [5.32, 5.27, 7.94], [7.02, 10.25, 6.47], [2.97, 6.31, 4.04], [7.77, 9.63, 1.23], [2.23, 5.24, 0.05], [9.94, 5.88, 8.27], [9.54, 5.76, 2.55], [8.87, 0.25, 5.22], [0.3, 6.12, 9.95], [4.78, 9.7, 5.9], [0.9, 6.37, 5.78], [11.28, 8.67, 4.89], [9.95, 2.17, 3.77], [3.23, 5.2, 6.32], [2.5, 9.76, 11.27], [0.02, 11.35, 4.6], [6.68, 6.74, 9.16], [6.77, 9.17, 10.18], [6.33, 0.95, 4.92], [3.48, 0.71, 9.0], [9.42, 5.3, 10.54], [5.86, 8.77, 7.84], [3.01, 7.82, 6.28], [7.26, 0.7, 2.08], [5.86, 2.19, 0.96], [2.52, 7.62, 10.27], [9.11, 2.69, 10.67], [0.16, 1.44, 10.03], [10.25, 8.07, 2.13], [1.86, 0.95, 7.25], [9.51, 10.99, 2.8], [3.46, 5.12, 2.09], [11.15, 8.14, 7.46], [8.98, 10.62, 10.48], [10.83, 10.12, 0.56], [11.02, 3.94, 9.3], [7.23, 10.1, 3.81], [0.9, 9.74, 2.74], [2.72, 5.53, 8.81], [7.43, 6.01, 7.04], [5.42, 2.43, 9.76], [9.69, 2.08, 8.16], [5.57, 3.44, 5.43]], "Si": [[7.98, 10.63, 2.48], [6.07, 2.12, 6.05], [7.35, 11.07, 5.1], [1.89, 6.13, 10.06], [0.77, 9.93, 4.34], [4.46, 1.94, 8.55], [11.09, 7.49, 5.99], [7.08, 8.27, 8.85], [0.1, 8.98, 1.56], [8.6, 3.11, 7.51], [7.54, 10.23, 11.11], [10.4, 2.46, 9.66], [9.06, 5.74, 6.96], [3.78, 4.85, 7.79], [9.96, 0.64, 4.04], [2.51, 6.44, 5.58], [8.35, 4.11, 10.32], [10.11, 9.12, 8.23], [5.62, 3.28, 11.14], [3.19, 9.43, 6.21]]}}, "density": {"method": "The volume that VASP's r²SCAN+rVV10 gave after the learned potential's quench.", "known_error": "It was 4% from the measured density (root mean square) in 45 oxide glasses and dense films.", "g_per_cm3": 2.11}, "thermal_conductivity": {"method": "Calculated by the harmonic theory of Allen and Feldman, in r²SCAN+rVV10 without spin, by our plane-wave PAW DFT code. That relaxed the cell's atoms again at its volume, to 0.003 eV/Å, and found its force constants by perturbation theory, at 500 eV and Γ. They were interpolated to 4×4×4 wavevectors, with the long-ranged forces of the Born charges. A mode's diffusivity sums its couplings to the others by the heat flux, and we gave that sum's delta function a Gaussian's standard deviation of 1.5 meV, which is four spacings of the lower half of the modes. The modes have Bose–Einstein statistics, and the structure is frozen at every temperature. Anharmonicity, the long free paths of sound waves, any electrons' heat and a film's interfaces are left out.", "known_error": "It usually reads low, and it failed its check on films. For about 55 bulk oxide glasses at room temperature, it gave a median 0.8 of the measured value, and 0.65 to 1.1 for eight in ten. About a quarter of those were measured as diffusivities, which we multiplied by our own heat capacities. For 19 oxide and nitride films the median was 0.8 too, but that range was 0.5 to 1.6, and it predicted the changes between one laboratory's films no better than assuming none. In–Zn and In–Ga–Zn oxides read 0.45 to 0.75, and no oxide of Hf or Zr could be checked. Other temperatures are nearly unchecked, and the cold values can be much lower still, as Si₃N₄'s was at 100 K.", "at_300_k_w_per_m_k": 0.67, "along_x_y_and_z_at_300_k_w_per_m_k": [0.772, 0.624, 0.614], "by_temperature_w_per_m_k": {"100 K": 0.359, "150 K": 0.481, "200 K": 0.564, "250 K": 0.625, "300 K": 0.67, "400 K": 0.733, "500 K": 0.774, "600 K": 0.8}}, "dielectric_response": {"method": "Perturbation theory in r²SCAN+rVV10 by our DFT code, on a shifted 2×2×2 mesh, with the ions' part from the harmonic modes at Γ. One soft mode can dominate that part in a cell.", "known_error": "These weren't themselves checked against measurements. In 356 oxide cells both constants were a median 2% above those of a method in VASP, whose static constant erred by about 25% against measured oxides. That one was 1.6 to 1.8 times too high for five of nine films with much La or Zr, and only 0.4 to 0.6 of the four highest measured constants, those of Nb₂O₅, SrTa₂O₆, LaLuO₃ and a bismuth borate.", "electronic_dielectric_constant": 2.11, "static_dielectric_constant": 4.9, "mean_born_charges_e": {"B": 2.08, "Na": 1.07, "O": -1.55, "Si": 3.09}}, "run_times": ["r²SCAN+rVV10 relaxation, perturbation theory with a field and Allen–Feldman sums in our DFT code (101 atoms): 471 s on 16 vCPUs (AMD EPYC)."]}